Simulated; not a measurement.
{"formula": "TiCuGaSi", "space_group": "P4/nmm", "property": "orbital make-up of the electronic states", "method": {"name": "r²SCAN, with Löwdin's projections of the states", "program": "our DFT code", "known_error": "In our tests on 61 crystals, our DFT code and VASP agreed within 0.05 eV on a centre and 1 point on a share nine times in ten, but another choice of orbitals often changes a share by 10 to 60% of itself, and typically moves a centre by 0.1 eV, or by 0.3 for an early metal's d and 0.7 for a metal's p."}, "notes": ["Our DFT code projects the states on free atoms' orbitals, made orthogonal by Löwdin's method, and our own script averages over energy, so counts and shares are approximate.", "A shell's centre is the mean energy of the middle 80% of its filled states, over all its element's atoms, and its marks are the means around their 10% and 90% points. Its count includes its share of the bonds, so a formally empty shell has one too.", "Energies are from the Fermi level, and states are counted down to −12 eV, or −17 for Ti 3d, Ga 4s, Ga 4p and Si 3p. A shell may have gaps between its marks, so its centre is a mean and needn't be a level. Weight in a distant band can pull a mark far out, and the centre too.", "Densities of states are of both spins, and are converged to about 5%, except beside narrow peaks and in dips. Those at the Fermi level are averaged over about 0.1 eV, so beside a steep edge they take in its tail.", "The rest of the states lies in shells that aren't named, such as most elements' outer s, or in no orbital, as between the atoms. Most metals' empty p shells aren't projected on, so their neighbours' counts and shares take in part of that weight."], "values": {"filled_shells": {"Ti 3d": {"electrons_per_atom": 3.1, "centre_eV": -1.86, "lower_mark_eV": -5.6, "upper_mark_eV": -0.2}, "Cu 3d": {"electrons_per_atom": 9.7, "centre_eV": -3.85, "lower_mark_eV": -5.1, "upper_mark_eV": -2.4}, "Ga 4s": {"electrons_per_atom": 1.1, "centre_eV": -6.35, "lower_mark_eV": -10.2, "upper_mark_eV": -2.3}, "Ga 4p": {"electrons_per_atom": 2.2, "centre_eV": -3.74, "lower_mark_eV": -9.1, "upper_mark_eV": -0.7}, "Si 3p": {"electrons_per_atom": 3.1, "centre_eV": -3.53, "lower_mark_eV": -6.8, "upper_mark_eV": -1.1}}, "states_at_the_fermi_level_per_eV_per_atom": 0.53, "mean_states_per_eV_per_atom_in_ranges_from_the_fermi_level": {"−1.5 to 0 eV": 0.57, "−0.3 to 0 eV": 0.58, "0 to 0.3 eV": 0.5, "0 to 1.5 eV": 0.38}, "shares_at_the_fermi_level_percent": {"Ti 3d": 60, "Ga 4p": 13, "Si 3p": 7, "Cu 3d": 7, "Ga 4s": 1, "the rest": 12}, "states_at_the_fermi_level_per_eV_per_atom_of_its_element": {"Ti 3d": 1.28, "Cu 3d": 0.14, "Ga 4s": 0.032, "Ga 4p": 0.27, "Si 3p": 0.15}}, "structure": {"origin_choice": 2, "cell": {"a": 3.653, "c": 8.491}, "sites": [["Ti", "2c", 0.25, 0.25, 0.2479], ["Cu", "2a", 0.75, 0.25, 0], ["Ga", "2b", 0.75, 0.25, 0.5], ["Si", "2c", 0.25, 0.25, 0.8077]], "relaxed_in": "r²SCAN", "starting_structure": "a calculated one from the Alexandria database"}, "ground_state": {"method": "r²SCAN", "program": "our DFT code", "energy_above_hull_meV_per_atom": 80, "magnetic_order": "none"}, "notes_on_the_results": {"notes": ["Within 1.5 eV of the Fermi level the density of states, per eV and atom and averaged over about 0.1 eV, is highest (0.91) at −1.25 eV. It stays above half of that from −2.18 to −0.83 eV, which reaches beyond those 1.5 eV. Within 1.5 eV of the Fermi level it is lowest (0.21) at +1.20 eV."]}, "run_times": {"this_property": ["Our DFT code, r²SCAN single point with density of states (8 atoms, 500 k-points, 2,592-point k-mesh for the density of states): 24 s on 16 vCPUs (Intel Xeon)."]}}